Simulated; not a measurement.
{"formula": "MgAs4", "space_group": "P4_12_12", "property": "point defect", "of": {"defect": "N on As's site", "site": ["As", "8b", 0.0205, 0.9007, 0.1251]}, "method": {"name": "r²SCAN supercell at one k-point, searched from several starting structures in PBEsol, corrected for its size, and set against HSE06's band edges", "program": "VASP 6.6.1, with our DFT code for the band edges and the permittivity, and pydefect 0.10.1 for the correction"}, "notes": ["N₂ is taken as no richer than at 1000 K and 1 bar, and all else is at 0 K.", "An electron that might trap itself beside it wasn't sought. Only the nearest neighbours are listed, so longer bonds may be left out.", "The remaining notes are on the crystal's structure and ground state.", "The gap in r²SCAN is typically 20 to 30% too narrow, by our tests."], "values": {"host_band_gap_eV": 1.47, "stable_charges": [0], "transition_levels": [], "formation_energy_with_fermi_level_at_valence_band_top_eV": {"0": 2.08, "-2": 5.03}, "formation_energy_with_fermi_level_in_mid_gap_eV": 2.08, "growth_for_these_energies": {"favours_the_defect": "most", "chemical_potentials_from_elements_at_0_K_eV": {"N": -1.03, "As": -0.06}, "in_equilibrium_with": ["N₂ gas at 1000 K and 1 bar", "solid Mg₃As₂ from the Materials Project"]}}, "structure": {"cell": {"a": 5.435, "c": 15.895}, "sites": [["Mg", "4a", 0.1974, 0.1974, 0], ["As", "8b", 0.0205, 0.9007, 0.1251], ["As", "8b", 0.0692, 0.676, 0.7975]], "relaxed_in": "r²SCAN", "starting_structure": "a measured one from the Crystallography Open Database"}, "ground_state": {"method": "r²SCAN", "program": "our DFT code", "energy_above_hull_meV_per_atom": 0, "magnetic_order": "none"}, "notes_on_the_results": {"notes": ["Charges from +2 to −2 were calculated, in a supercell of 80 atoms whose images lie 10.9 Å apart. There, at one mean-value k-point, away from Γ, VASP relaxed 17 defect structures with PBEsol, and then, with r²SCAN, the best at each charge that the defect held. A relaxation stops, often at its first step in the second functional, once it is predicted to gain under 4 meV more in the first or 8 meV in the second, and that gain is counted. One that runs out of steps may have up to 50 meV left. The size correction (after Kumagai and Oba) uses a static permittivity of 12.5 to 15.4 by axis. Of two sites it is on the one that is lowest at a charge of 0, by 0.82 eV in PBEsol. Its other charges were started only there, and on another site its levels may differ.", "Aligned by the mean electrostatic potential, HSE06's valence-band top lies 0.19 eV below r²SCAN's, and its conduction-band bottom 0.14 eV above r²SCAN's, whose gap is 1.14 eV with the supercell's settings. Unless it is said below, a deep level stays put while those edges move, so its depth changes by that edge's shift.", "The defect is neutral at every Fermi level, with no level in the gap. No negative state was found to be stable in the gap (though −2 misses by only 0.01 eV).", "At a charge of 0, it has 2 As at 1.94 Å and 2 Mg at 2.26 to 2.32 Å, where As had 2 As at 2.43 Å and 2 Mg at 2.74 Å, and lies 0.3 Å off the site.", "At a charge of −2 it or the atoms near it can rearrange, but the best such structure that was found misses being stable by 0.01 eV where it comes nearest: it has 1 As at 1.80 Å and 2 Mg at 2.05 to 2.09 Å, where As had 2 As at 2.43 Å and 2 Mg at 2.74 Å (of which 1 As is now 3.09 Å away), and lies 0.7 Å off the site."], "on_the_method": {"known_error": "This sort of defect wasn't checked systematically, but donors' levels deeper than 0.1 eV were 0.4 eV from measured ones on average, and anion vacancies' 0.6 eV; formation energies were 0.5 eV off for Schottky and Frenkel pairs, nearly all in halides, and a like calculation of neutral oxygen vacancies was 0.8 eV off."}}, "run_times": {"this_property": ["Our DFT code, r²SCAN single point (20 atoms, 18 k-points): 17 s on 4 vCPUs (Intel Xeon).", "Our DFT code, HSE06 single point with band energies (20 atoms, 36 k-points, bands at 3 k-points): 4.5 min on 16 vCPUs (Intel Xeon).", "Our DFT code, r²SCAN single point with band energies (20 atoms, 36 k-points, bands at 4 k-points): 36 s on 4 vCPUs (Intel Xeon).", "Our DFT code, r²SCAN DFPT Γ-point phonons, permittivity and Born charges with their ground state (20 atoms, 50 k-points, further k-points of its own for the field's response): 3.2 min on 16 vCPUs (AMD EPYC).", "pydefect, finite-size charge corrections, 14 runs: 2 to 3 s each on 4 vCPUs (AMD EPYC), summing to 29 s.", "Its runs, timed or not, include those on the perfect crystal, and any on an element, but not those behind its hull of competing phases."]}}